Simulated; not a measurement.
{"molecule": "Mo(PF3)4", "what": "The cross section and rate for the ionisation of tetrakis(trifluorophosphine)molybdenum by electrons, with its polarisability, in the gas", "formula": "F12MoP4", "ligands": {"PF3": "trifluorophosphine"}, "about": "Each species is calculated as one molecule in vacuum, in its lowest form found. Molecules are chosen to fill series, and some have never been made.", "series": ["The ions of M(PF3)4, in the gas", "The ions of Mo(CO)₄₋ₙ(PF3)ₙ, in the gas", "The ions of Mo(PF3)ₙ, in the gas"], "method": {"structure": "The lowest form found of the neutral, a singlet, from starts that the learned potential OrbMol-v2 proposed. It was relaxed in ωB97X-D3(BJ), in PySCF.", "cross_section": "The binary-encounter-Bethe (BEB) model of Kim and Rudd (Phys. Rev. A 50, 3954), a formula with no fitted constant, on the binding and kinetic energies of Hartree–Fock orbitals from PySCF 2.15.1. Those are in def2-TZVP. The level with the largest share (99%) of the orbital that ωB97X-D3(BJ)'s ion lacks is moved to ωB97M-V's vertical ionisation energy, as is any that lies above that, and the others keep Hartree–Fock's energies, which are often too deep. The rates depend strongly on those levels, so they're rougher than the peak. It's the total over all the ions that a collision gives, but leaves out excitation followed by autoionisation. Orbitals of like energies are listed together. Atoms beyond Ne have that basis uncontracted, and SBKJC core potentials, after Huo and Kim (Chem. Phys. Lett. 319, 576). Ionisation from those cores is left out.", "on_G₀W₀'s_levels": "The same sum, on ωB97X-D3(BJ)'s orbitals in that basis, with their binding energies from PySCF's G₀W₀ (density-fitted, by analytic continuation), and with no level moved. Each estimates a band of the photoelectron spectrum, without spin–orbit coupling, though beyond about 20 eV a real band often breaks up into satellites. Levels that DFT puts deeper than 40 eV only keep DFT's energies, and are marked so. A level's make-up is Löwdin's, in the free atoms' orbitals.", "dipole_and_polarisability": "ωB97M-V without its VV10 term, in PySCF, with all electrons in x2c-TZVPPall and diffuse functions. The polarisability is the electronic part alone, from the dipole in small static fields."}, "checks_against_measurements": ["On 1 measured peak cross section of a transition metal's compound, BEB on Hartree–Fock's levels is off by 0.30 Å² (2.0%), but that is too few to judge. BEB on G₀W₀'s levels is off by 9.7%.", "The rates, and the cross sections away from the peak, aren't checked.", "On 23 measured first photoelectron bands of transition metals' compounds (mostly closed shells), G₀W₀ is off by a mean of 0.25 eV (2.6%) and at most 0.7 eV, which passes the limit of 5% that was set beforehand. Their deeper levels aren't checked.", "On 16 measured polarisabilities (of hydrides, halides, three metallocenes and OsO4), ωB97M-V is off by a mean of 0.31 Å³ (3.6%), which passes the limit of 6% that was set beforehand, as do its trends. It had no case like this one, so this counts as unchecked."], "vertical_ionisation_energy_eV": {"ωB97M-V": 8.81, "PBE0-D3(BJ)": 8.89, "r²SCAN-D4": 8.81, "B2GP-PLYP-D3(BJ)": 9.16}, "Hartree–Fock_orbitals_[binding_eV,kinetic_eV,electrons]": [[9.8, 42.1, 4, "moved to the ionisation energy"], [10.0, 42.7, 2], [13.8, 45.9, 2], [14.2, 46.9, 2], [14.6, 46.6, 2], [16.2, 49.5, 2], [18.3, 90.6, 10], [18.6, 89.6, 6], [19.1, 88.0, 8], [19.8, 81.7, 8], [20.3, 81.4, 8], [21.0, 70.7, 4], [21.6, 73.4, 10], [21.9, 63.0, 2], [22.2, 74.4, 8], [25.1, 63.0, 4], [25.7, 62.2, 4], [44.8, 104.7, 16], [46.3, 92.6, 8], [50.5, 48.9, 6], [81.5, 32.5, 2], [717.0, 1013.4, 24]], "BEB_cross_section_Å²": {"10 eV": 0.358, "12 eV": 1.19, "15 eV": 2.41, "20 eV": 4.81, "30 eV": 11.8, "50 eV": 19.7, "70 eV": 23.1, "100 eV": 24.5, "200 eV": 22.1, "500 eV": 14.5, "1000 eV": 9.17}, "its_peak": {"eV": 107, "Å²": 24.5}, "BEB_rate_coefficient_for_Maxwellian_electrons_m³_per_s": {"kT = 2 eV": {"value": 5.5e-16, "with_the_methods'_highest_and_lowest_ionisation_energies": [4.6e-16, 5.5e-16]}, "kT = 3 eV": {"value": 3.6e-15, "with_the_methods'_highest_and_lowest_ionisation_energies": [3.2e-15, 3.6e-15]}, "kT = 5 eV": {"value": 2.2e-14, "with_the_methods'_highest_and_lowest_ionisation_energies": [2e-14, 2.2e-14]}, "kT = 10 eV": {"value": 1.2e-13, "with_the_methods'_highest_and_lowest_ionisation_energies": [1.2e-13, 1.2e-13]}}, "on_G₀W₀'s_levels": {"G₀W₀_levels_[binding_eV,kinetic_eV,electrons,make-up]": [[8.9, 45.4, 6, "75% Mo 4d"], [12.3, 53.9, 2, "37% F 2p, 30% P 3s"], [12.8, 54.9, 2, "35% F 2p, 27% Mo 4d"], [13.1, 55.6, 2, "39% F 2p, 23% Mo 4d"], [14.2, 58.3, 2, "51% F 2p"], [15.6, 93.0, 6, "99% F 2p"], [15.9, 91.2, 10, "98% F 2p"], [16.5, 88.0, 8, "97% F 2p"], [17.1, 81.7, 8, "98% F 2p"], [17.6, 81.4, 8, "98% F 2p"], [18.2, 66.4, 4, "78% F 2p"], [19.0, 73.1, 8, "82% F 2p"], [19.1, 58.7, 2, "69% F 2p, 21% P 3p"], [19.1, 72.1, 2, "79% F 2p"], [19.6, 74.4, 8, "81% F 2p"], [22.2, 63.2, 4, "57% F 2p, 24% P 3s"], [22.7, 62.0, 4, "56% F 2p, 25% P 3s"], [38.2, 105.4, 16, "88% F 2s"], [39.7, 90.1, 8, "75% F 2s"], [45.0, 49.1, 6, "97% Mo 4p", "DFT's"], [71.9, 32.8, 2, "95% Mo 4s", "DFT's"], [675.1, 1012.8, 24, "100% F 1s", "DFT's"]], "BEB_cross_section_Å²": {"10 eV": 0.476, "12 eV": 1.34, "15 eV": 2.85, "20 eV": 6.84, "30 eV": 15.6, "50 eV": 24.7, "70 eV": 28.2, "100 eV": 29.5, "200 eV": 26.2, "500 eV": 16.9, "1000 eV": 10.7}, "its_peak": {"eV": 102, "Å²": 29.5}, "BEB_rate_coefficient_for_Maxwellian_electrons_m³_per_s": {"kT = 2 eV": 6.6e-16, "kT = 3 eV": 4.6e-15, "kT = 5 eV": 2.8e-14, "kT = 10 eV": 1.6e-13}, "agreement": "Its first level, at 8.77 eV, is 1% below ωB97M-V's vertical ionisation energy without its spin–orbit shift. Its peak is 20% above that on Hartree–Fock's levels, and its rate at kT = 3 eV is 25% above theirs."}, "in_ωB97M-V": {"dipole_moment_D": 3.81, "mean_polarisability_Å³": 20.5}, "atoms_in_ωB97X-D3(BJ)_Å": "Mo 0.000 0.000 0.000; F -2.997 -1.398 -0.688; P -2.270 -0.432 0.314; F -3.313 0.718 0.300; F -2.726 -1.124 1.648; F -1.483 2.514 1.555; P -0.144 1.713 1.380; F 0.126 1.463 2.915; F 0.789 2.966 1.229; F 3.279 0.029 0.814; P 2.268 0.451 -0.310; F 3.009 -0.212 -1.525; F 2.772 1.905 -0.517; F -0.620 0.797 -3.107; P -0.497 1.381 -1.646; F -1.843 2.188 -1.656; F 0.435 2.591 -2.008", "run_times": ["ωB97X-D3(BJ) relaxations of a neutral species, with its vibrations, and its single points in four functionals and with spin–orbit coupling, and its ions at that structure, its Hartree–Fock orbitals and its dipole in small fields, in PySCF (17 atoms): 4,391 s on 16 vCPUs (AMD EPYC).", "ωB97X-D3(BJ) single points of a neutral and its cation, with the neutral's Hartree–Fock orbitals and G0W0 levels, in PySCF (17 atoms): 1,956 s on 32 vCPUs (AMD EPYC)."]}